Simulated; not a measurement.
{"formula": "Bi3AsSe3", "space_group": "P2_1/m", "property": "relaxed structure and formation energy", "method": {"name": "r²SCAN+rVV10", "program": "dft", "known_error": "On compounds with a large volume per atom in our tests, it missed measured formation enthalpies by 0.06 eV per atom and volumes by 1.7% on average. Its competing phases and elements may have used any of our builds. Put on one zero, their energies agreed within 0.13 meV per atom in nine of ten, but about one magnetic run in fifty ended in another state."}, "notes": ["DFT took every step of the relaxation. No distortion of lower symmetry was looked for, except any that an order of spins or orbitals brings, so the crystal may be unstable against one.", "The hull is built from a list of measured and predicted phases of these elements, in the same method. Most of those were relaxed by a learned potential and then loosely by DFT, which in a few left the potential's cell as it was.", "Without spin–orbit coupling, which lowers free atoms of Tl, Pb, Bi and Po, the cohesive energy is too high.", "A label such as Bi1 counts that element's sites, in the structure's order.", "The formation energy is relative to rhombohedral Bi, grey As and trigonal Se.", "Our list of phases has no other structure of this formula, so none was compared.", "Without spin–orbit coupling, the gap in r²SCAN+rVV10 of a compound of Pb, Bi or Po can be far wider than the real one, as it is in PbTe and Bi₂Te₃.", "With spin–orbit coupling a gap in r²SCAN+rVV10 is usually too narrow, so it needn't be nearer the real one than the gap without."], "caution": "Some of these results are doubtful; see the notes after them.", "values": {"formation_energy_eV_per_atom": -0.268, "energy_above_hull_meV_per_atom": 59, "cohesive_energy_eV_per_atom": 2.95, "band_gap_eV": 0.57, "gap_is_direct": false, "least_direct_gap_eV": 0.6, "density_g_per_cm3": 7.49, "volume_Å3_per_atom": 29.73, "magnetic_order": "none", "formation_energy_with_spin_orbit_eV_per_atom": -0.173, "band_gap_with_spin_orbit_eV": 0.0, "states_at_fermi_level_with_spin_orbit_per_eV_per_atom": null, "dimensions_of_bonding": 3, "is_polar": false, "nearest_neighbours_Å": {"Bi–Se": 2.74, "Bi–As": 2.87}, "neighbours": {"Bi1": "3 Se (1 at 2.76 and 2 at 2.86 Å) and 3 As (2 at 3.06 and 1 at 3.16 Å) [BiSe₃As₃ octahedron, angles 86 to 95°]", "Bi2": "5 Se (2 at 2.91, 2 at 2.98 and 1 at 3.05 Å) and 1 As at 2.95 Å [BiSe₅As octahedron, angles 83 to 100°]", "Bi3": "4 Se (1 at 2.74, 2 at 3.12 and 1 at 3.18 Å) and 2 As at 2.87 Å [BiSe₄As₂ octahedron, uneven bonds, angles 82 to 96°]", "As": "6 Bi at 2.87 to 3.16 Å", "Se1": "4 Bi (1 at 2.76, 2 at 2.98 and 1 at 3.05 Å)", "Se2": "3 Bi (1 at 2.74 and 2 at 2.91 Å)", "Se3": "5 Bi (2 at 2.86, 2 at 3.12 and 1 at 3.18 Å)"}, "shortest_distances_of_other_pairs_Å": {"Bi–Bi": 3.97}, "lowest_mixture_of_other_formulas": [{"formula": "Bi2Se3", "space_group": "R-3m", "share_of_atoms": 0.714, "formation_energy_eV_per_atom": -0.439, "structure_is_from": "the Materials Project"}, {"formula": "BiAs", "space_group": "R3m", "share_of_atoms": 0.286, "formation_energy_eV_per_atom": -0.046, "structure_is_by_analogy": true}], "energy_above_that_mixture_meV_per_atom": 59}, "structure": {"cell": {"a": 8.431, "b": 4.177, "c": 11.841, "beta": 93.71}, "sites": [["Bi", "2e", 0.1283, 0.25, 0.3645], ["Bi", "2e", 0.1584, 0.25, 0.881], ["Bi", "2e", 0.6295, 0.25, 0.3508], ["As", "2e", 0.1361, 0.25, 0.6317], ["Se", "2e", 0.0947, 0.25, 0.1315], ["Se", "2e", 0.6019, 0.25, 0.1188], ["Se", "2e", 0.6404, 0.25, 0.6198]], "relaxed_in": "r²SCAN+rVV10", "before_relaxation": {"source": "a calculated one from the Alexandria database", "space_group": "P2_1/m", "cell": {"a": 8.66, "b": 4.218, "c": 12.056, "beta": 93.34}, "sites": [["Bi", "2e", 0.1352, 0.25, 0.361], ["Bi", "2e", 0.1542, 0.25, 0.8766], ["Bi", "2e", 0.6378, 0.25, 0.3525], ["As", "2e", 0.1326, 0.25, 0.6303], ["Se", "2e", 0.0924, 0.25, 0.1313], ["Se", "2e", 0.6116, 0.25, 0.123], ["Se", "2e", 0.6398, 0.25, 0.6181]]}}, "notes_on_the_results": {"notes": ["The values with spin–orbit coupling rest on a further run, with no atom moved. All the others leave it out. In our tests on four compounds of Pb, formation energies lay 0.12 eV per atom below measured enthalpies on average without the coupling, and 0.03 below with it. Its states at the Fermi level have no value with spin–orbit coupling, since the mesh of k-points doesn't resolve so few.", "With a gap as narrow as this crystal's, r²SCAN+rVV10 can put the wrong valley lowest, as it does in Ge.", "Through its 3 As and 3 Se, Bi1 shares edges with 10 Bi, and corners with 6 Bi (Bi–Se/As–Bi 164 to 178°). Through its 1 As and 5 Se, Bi2 shares edges with 8 Bi, and corners with 2 Bi (Bi–Se/As–Bi 164 to 178°). Through its 2 As and 4 Se, Bi3 shares edges with 10 Bi, and corners with 4 Bi (Bi–As/Se–Bi 169 to 174°).", "Started from a learned potential's guess instead, DFT relaxes the crystal into another form, which isn't clearly lower.", "No moments survive from a start with parallel spins.", "The band gap is indirect, from a point near k = (0.08, 0, −0.08) to a point near k = (0.08, 0, −0.31). At their nearest, the two edges' k-points lie 0.12 Å⁻¹ apart. The least direct gap lies at a point near k = (0.08, 0, −0.09). Here k is in the reciprocal axes of the conventional cell.", "With spin–orbit coupling any gap is at most 0.05 eV."]}, "run_times": {"relaxation_and_ground_state": ["The learned potential PET-MAD, first guess at the structure, which DFT may not use (14 atoms): 13 s on 4 vCPUs (AMD EPYC).", "r²SCAN+rVV10 single point, 3 runs (14 atoms): from 9 s (30 k-points) to 34 s (24 k-points, spin-polarised) on 4 vCPUs, summing to 55 s.", "r²SCAN+rVV10 relaxation, 2 runs (14 atoms): 19 s (24 k-points, 9 steps) and 21 s (48 k-points, 12 steps) on 16 vCPUs (Intel Xeon).", "r²SCAN+rVV10 relaxation (14 atoms, 48 k-points, 10 steps): 2.1 min on 4 vCPUs (Intel Xeon Platinum 8488C).", "r²SCAN+rVV10 relaxation, 2 runs (14 atoms, 100 k-points): 4 s (7 steps) and 5 s (9 steps) on one H100 GPU.", "r²SCAN+rVV10 single point with band energies (14 atoms, 60 k-points, bands at 120 k-points): 4 s on one H100 GPU.", "r²SCAN+rVV10 single point with band energies, 3 runs (14 atoms, 60 k-points): from 14 s (bands at 50 k-points) to 22 s (bands at 22 k-points) on 16 vCPUs (Intel Xeon), summing to 51 s.", "r²SCAN+rVV10 single point with band energies (14 atoms, 60 k-points, bands at 11 k-points): 14 s on 4 vCPUs (AMD EPYC 9R45).", "r²SCAN+rVV10+SOC single point with band energies (14 atoms, 30 k-points, bands at 16 k-points): 20 s on 16 vCPUs (AMD EPYC).", "r²SCAN+rVV10+SOC single point with density of states (14 atoms, 48 k-points, 384-point k-mesh for the density of states): 9.2 min on 16 vCPUs (Intel Xeon).", "Together these used 3.2 vCPU-hours and 13 s of an H100."]}}